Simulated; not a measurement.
{"formula": "CuAu", "space_group": "P4/mmm", "property": "Seebeck coefficient against doping and temperature", "of": {"carriers": "electrons"}, "method": {"name": "Boltzmann equation at a constant relaxation time, on r²SCAN's bands with spin–orbit coupling", "program": "The DFT code and BoltzTraP2 26.3.1", "known_error": "In our tests on six undoped semimetals at 300 K, it had the wrong sign in four, and missed the measured coefficients by 9 to 177 μV/K. In later tests with the DFT code on ScAs and WSi₂, whose bands overlap by over 1 eV, it had the right signs, and missed their small coefficients by up to 7 μV/K. Our only test on a doped crystal whose bands overlap by over 0.1 eV in r²SCAN was Cu₃SbSe₄, which is really a semiconductor, and there it missed measured coefficients by up to 340 μV/K."}, "notes": ["Each mass is that of one parabolic band with as many electrons and the same conductivity or Seebeck coefficient. Those are of the electrons alone, and count the undoped crystal's own among them.", "The values without an axis are for grains of all orientations side by side.", "While one sign of carrier conducts, the coefficient depends on how the relaxation time changes with energy, and not on its length. The second set of values has scattering in proportion to the density of states, which in doped crystals missed measurements by more, nearly always falling short, and sometimes had the wrong sign. Among undoped semimetals it had the measured sign in CoSi, NbP, NbAs, TaAs and ScAs, but on r²SCAN's bands not in Fe₂VAl.", "Doping only moves the Fermi level in the static crystal's bands, which is crude at 10²¹ per cm³. Phonon drag and polarons are left out, and whether the crystal can be so doped or so heated isn't calculated."], "caution": "Some of these results are doubtful; see the notes after them.", "structure": {"cell": {"a": 2.864, "c": 3.543}, "sites": [["Cu", "1a", 0, 0, 0], ["Au", "1d", 0.5, 0.5, 0.5]], "relaxed_in": "r²SCAN", "starting_structure": "a measured one from the Crystallography Open Database"}, "values": {"seebeck_coefficient_microvolt_per_K": null}, "ground_state": {"method": "r²SCAN", "program": "dft", "energy_above_hull_meV_per_atom": 0, "magnetic_order": "none"}, "notes_on_the_results": {"notes": ["The interpolation misses further points by about 12 meV, which is more than our check allows. So the figures are only a guide, and aren't counted as this crystal's values.", "The undoped crystal's own electrons and holes change the coefficient by 10 μV/K or more up to 10²¹ per cm³ at 300 K, up to 10²¹ at 600 K and up to 10²¹ at 900 K, and the second set's often at heavier doping and lower temperature too. Those values hang on the overlap, and on giving electrons and holes the same relaxation time. r²SCAN can close a real gap.", "The bands have an overlap of 6.82 eV, against an overlap of 7.69 eV without spin–orbit coupling. A narrow gap or an overlap can change much with the method, and these results with it.", "Within 0.3 eV of their bottom, the conduction bands have minima at Z (one valley). Valleys with a barrier of under 15 meV between them count as one.", "BoltzTraP2 interpolated the bands from 654 k-points that symmetry leaves distinct, and misses further points in and around the overlap by about 12 meV.", "If the real crystal has a gap, even HSE06 may leave it too narrow or closed, since the structure was relaxed without one, which can move the bonds that set it.", "The undoped values hang on the overlap, and the coefficient above all on the assumption that electrons and holes have the same relaxation time.", "The highest power factor is sought among the dopings of 10¹⁷ to 10²¹ per cm³ that give the coefficient the carriers' own sign, and leave the Fermi level within 0.5 eV of the overlap. At 600 and 900 K it is still rising at one of those limits. At 300, 600 and 900 K its coefficient is under 100 μV/K in size, so the carriers' own conduction of heat would leave a poor thermoelectric."]}, "run_times": {"this_property": ["r²SCAN+SOC single point with band energies, 3 runs (2 atoms, 1,568 k-points): from 14 s (bands at 135 k-points) to 16 s (bands at 263 k-points) on 4 vCPUs (AMD EPYC), summing to 44 s.", "BoltzTraP2, band interpolation and Boltzmann transport (2 atoms, 10 bands, 654 irreducible k-points): 23 s on 4 vCPUs (Intel Xeon).", "BoltzTraP2, band interpolation and search for valleys (2 atoms, 10 bands, 654 irreducible k-points): 8 s on 4 vCPUs (Intel Xeon).", "Together these used 5.0 vCPU-minutes."]}}